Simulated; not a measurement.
{"formula": "CaV3Sb4", "space_group": "Fmmm", "property": "dilute substitutional solute", "of": {"solute": "Cu"}, "method": {"name": "r²SCAN supercell, relaxed in a fixed cell and corrected for its strain", "program": "dft", "known_error": "In pure non-magnetic metals, plain r²SCAN missed 22 measured heats of solution by 0.13 eV on average and up to 0.5, 32 changes of volume by 0.6 Å³ and up to 3.8, with transition metals' the worst, and 18 bindings with a vacancy by 0.07 eV and up to 0.2, and all three heats at saturation were 0.3 to 0.7 eV too high; no compound was checked; no magnet was checked in this functional."}, "notes": ["One atom of Cu took the place of one of V or Sb or Ca in an antiferromagnetic supercell of 64 atoms that repeats every 11.3 Å, and the atoms were relaxed in the fixed cell. Each of six unlike sites was calculated.", "An element's sites are numbered in the order in which the structure lists them.", "The values leave out spin–orbit coupling.", "The remaining notes are on the crystal's structure and ground state.", "r²SCAN can give a metal moments that are too large, or that the real one lacks, and can choose the wrong order.", "r²SCAN's large moments on V made several metals' volumes over 5% too large in our tests."], "caution": "The crystal's structure or ground state is in some doubt; see the notes after the results.", "structure": {"cell": {"a": 5.673, "b": 10.084, "c": 24.122}, "sites": [["Ca", "8i", 0, 0, 0.1954], ["V", "8i", 0, 0, 0.4127], ["V", "16j", 0.25, 0.25, 0.0928], ["Sb", "8h", 0, 0.328, 0], ["Sb", "8i", 0, 0, 0.0645], ["Sb", "16m", 0, 0.156, 0.3179]], "relaxed_in": "r²SCAN", "starting_structure": "a calculated one from the Open Quantum Materials Database"}, "values": {"replaces": "V", "site": ["V", "8i", 0, 0, 0.4127], "heat_of_solution_from_its_element_eV": 0.24, "chemical_potential_of_the_replaced_atom_for_that_heat_from_its_element_eV": -0.47, "heat_of_solution_at_saturation_eV": 0.41, "change_of_volume_Å3_per_solute_atom": 1.2}, "ground_state": {"method": "r²SCAN", "program": "dft", "energy_above_hull_meV_per_atom": 56, "magnetic_order": "antiferromagnetic"}, "notes_on_the_results": {"notes": ["Its heat of solution on V1 is 0.24 eV, counted from fcc Cu (space group Fm-3m). By these energies the host lies above a mixture of other phases, and so can't grow in equilibrium. The conditions that those would set stand in for its growth, and of them the one that favours the solute most is taken, with a chemical potential, counted from the element at 0 K, of −0.47 eV for V, in equilibrium with solid VSb from the Materials Project and solid V₃Sb₄ from Alexandria. The heat would be 0.53 eV on V2, 0.66 eV on Sb1, 0.93 eV on Ca, 1.10 eV on Sb3 and 1.95 eV on Sb2, in the growth that favours each. So those differences needn't be site preferences. The Cu prefers the site of V1 to that of Sb1 by 0.61 eV where the host is grown poorest in V or Ca, and the site of V1 to that of Sb1 by 0.24 eV where it is poorest in Sb. At saturation the heat on V1 is 0.41 eV, with chemical potentials, counted from the elements at 0 K, of −0.18 eV for Cu and −0.47 eV for V, in equilibrium with solid CaSb (structure by analogy), solid VSb from the Materials Project, solid V₃Sb₄ from Alexandria and solid CaCuSb from the Materials Project. That heat depends on how stable solid CaSb and solid V₃Sb₄ really are, for which only a predicted structure was used. The higher the heat at saturation, the less dissolves. The host lies 56 meV per atom above its competing phases of other formulas, and is taken as level with them for the chemical potentials, which is a convention: setting them by the host and some of those phases could move a heat by many times that much.", "With the Cu on V1, relaxing moves the nearest atoms: 6 Sb by between 0.04 Å inwards and 0.10 Å outwards; 4 V by 0.04 Å inwards. The Cu ends 0.38 Å off the site, and as nearest neighbours has 6 Sb at 2.65 to 3.25 Å and 4 V at 2.79 to 2.93 Å. By the cell's stress and the host's bulk modulus, each atom of Cu would swell the crystal by 1.2 Å³, or 5% of a mean atom's volume. The Cu itself has next to no moment. The cell has a net moment of 3.25 μB.", "On V2 the Cu would change the volume by +1.5 Å³, and has 6 Sb at 2.61 to 3.47 Å, 4 V at 2.74 to 3.05 Å and 1 Ca at 3.43 Å. On Sb1 it would change the volume by −14.3 Å³, and has 6 V at 2.69 to 2.74 Å and 2 Sb at 2.84 to 3.12 Å. On Ca it would change the volume by −3.7 Å³, ends 1.29 Å off the site, and has 4 Sb at 2.61 to 2.78 Å and 2 V at 2.70 to 2.73 Å. On Sb3 it would change the volume by −6.6 Å³, and has 3 V at 2.57 to 2.61 Å, 3 Sb at 2.86 to 3.24 Å and 2 Ca at 3.29 to 3.38 Å.", "No site between the atoms was calculated. Each cell was relaxed again after the Cu had been pushed 0.3 Å off its place, so that no symmetry could hold it. That lowered the cell's energy by 0.19 eV for the lone Cu on Sb1 and 0.18 eV for the lone Cu on Ca, and the results above are for those forms. A lower form may still have been missed. Zero-point motion and the entropy of vibrations are left out.", "The remaining notes are on the crystal's structure and ground state.", "In its magnetic order, a distortion shifts atoms by up to 0.09 Å, which is averaged out in the structure that is given."]}, "run_times": {"this_property": ["Choice of a supercell: 2 s on 16 vCPUs (Intel Xeon).", "r²SCAN single point, 27 runs (spin-polarised): from 1.8 min (32 atoms, 216 k-points) to 16 min (64 atoms, 108 k-points) on 16 vCPUs, summing to 2.0 h.", "r²SCAN relaxation in a fixed cell, 20 runs (64 atoms, 18 k-points, spin-polarised): from 2.2 min (4 steps) to 9.2 min (7 steps) on 16 vCPUs, summing to 97 min.", "Together these used 59 vCPU-hours.", "Its runs, timed or not, include those on the perfect crystal, but not any shared ones behind its elements' energies and its competing phases."]}}